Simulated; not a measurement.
{"formula": "Cr2ReO6", "space_group": "P4_2/mnm", "property": "phonon spectrum", "method": {"name": "harmonic phonons by finite displacements in r²SCAN+U", "program": "The DFT code for the forces and phonopy 4.13 for the interpolation, with our own scripts for the force constants and sums", "known_error": "In our tests of r²SCAN on magnetic insulators, mostly with a U, the highest optical frequency at Γ, without any longitudinal shift, was typically 1% from the measured one and at worst 35% (17 crystals), and the entropy, which lacks the spins' part, up to 22% too low (4)."}, "notes": ["The force constants are from frozen waves at 6 distinct wavevectors, on a superlattice that is at least 9 Å across.", "The LO–TO splitting is from Born charges and ε∞ found by perturbation theory with PBEsol+U, on the crystal as relaxed in PBEsol+U, with a U of 2.8 eV on Cr and 2.5 eV on Re, so the longitudinal modes and the highest frequency are less sure than the rest.", "On a superlattice under 10 Å across the displacements may be off by 5% or more, since it has few of the long waves on which they rest.", "The sums over the modes are given whether or not the crystal survives to each temperature, and leave out anharmonicity, thermal expansion and the spins' part.", "An instability between the calculated wavevectors could be missed, as could a weak one to a uniform strain.", "The Debye temperature is that of a Debye spectrum with the same mean frequency, and can lie far from the usual one, which rests on the sound waves.", "The dispersion's lines are in the reciprocal axes of the conventional cell, and run from Γ up to the wave that doubles the primitive cell. A point with * is interpolated, which is least sure for the lowest branches, and can make a real mode imaginary. At ζ = 0 the longitudinal modes have their shift for that direction. On a superlattice under 10 Å across, a low mode with * can be off by half or more, as one was in our test of HfVGe.", "The values leave out spin–orbit coupling.", "The remaining notes are on the crystal's structure and ground state.", "The magnetic orders were compared without spin–orbit coupling, which is strong on Re, and can change which is lowest.", "r²SCAN+U can choose the wrong magnetic order, or give one to a crystal that really has none."], "caution": "The crystal's structure or ground state is in some doubt; see the notes after the results.", "values": {"has_imaginary_modes": false, "highest_frequency_cm-1": 806, "optical_frequencies_at_gamma_cm-1": [119, 119, 159, 182, 203, 203, 263, 263, 269, 278, 290, 303, 303, 328, 328, 333, 344, 344, 349, 349, 353, 375, 375, 377, 380, 419, 441, 481, 498, 498, 509, 509, 513, 513, 528, 565, 567, 578, 578, 595, 600, 600, 635, 635, 641, 664, 676, 705, 734, 794, 806], "frequencies_at_zone_boundary_cm-1": {"Z": [74, 74, 80, 80, 144, 144, 197, 197, 222, 222, 239, 239, 276, 276, 314, 314, 332, 332, 333, 333, 343, 343, 358, 358, 371, 371, 394, 394, 433, 433, 497, 497, 507, 507, 520, 520, 531, 531, 579, 579, 581, 581, 592, 592, 637, 637, 647, 647, 669, 669, 732, 732, 800, 800], "M": [106, 106, 128, 128, 140, 140, 196, 196, 216, 216, 259, 259, 276, 276, 298, 298, 313, 313, 317, 317, 365, 365, 374, 374, 377, 377, 382, 382, 438, 438, 483, 483, 503, 503, 521, 521, 524, 524, 559, 559, 568, 568, 583, 583, 605, 605, 643, 643, 714, 714, 737, 737, 799, 799], "A": [114, 114, 120, 120, 171, 171, 181, 181, 250, 250, 253, 253, 271, 271, 281, 281, 295, 295, 316, 316, 322, 322, 365, 365, 402, 402, 429, 429, 430, 430, 483, 483, 497, 497, 519, 519, 539, 539, 555, 555, 569, 569, 585, 585, 593, 593, 644, 644, 714, 714, 737, 737, 798, 798], "R": [127, 127, 156, 156, 179, 179, 192, 192, 233, 233, 240, 240, 251, 251, 310, 310, 313, 313, 334, 334, 339, 339, 354, 354, 384, 384, 406, 406, 424, 424, 465, 465, 514, 514, 536, 536, 539, 539, 554, 554, 564, 564, 618, 618, 639, 639, 675, 675, 679, 679, 725, 725, 792, 792], "X": [132, 132, 154, 154, 159, 159, 208, 208, 211, 211, 238, 238, 269, 269, 302, 302, 316, 316, 336, 336, 358, 358, 371, 371, 373, 373, 388, 388, 436, 436, 458, 458, 514, 514, 528, 528, 534, 534, 555, 555, 573, 573, 613, 613, 645, 645, 676, 676, 679, 679, 723, 723, 795, 795]}, "dispersion_cm-1": {"(ζ, 0, 0)": {"ζ = 0": [0, 0, 0, 119, 120, 159, 182, 203, 203, 263, 265, 269, 278, 290, 303, 303, 328, 333, 335, 344, 344, 349, 349, 353, 375, 377, 380, 413, 419, 441, 481, 498, 498, 509, 513, 513, 513, 528, 565, 567, 578, 582, 595, 600, 635, 635, 641, 664, 676, 705, 720, 734, 794, 806], "ζ = 1/4*": [76, 99, 116, 133, 137, 163, 187, 202, 216, 235, 252, 257, 257, 285, 313, 319, 320, 321, 334, 336, 343, 356, 357, 362, 370, 381, 389, 400, 427, 440, 462, 481, 509, 509, 519, 521, 524, 533, 564, 566, 567, 582, 592, 604, 645, 646, 654, 663, 684, 696, 716, 733, 790, 804], "ζ = 1/2": [132, 132, 154, 154, 159, 159, 208, 208, 211, 211, 238, 238, 269, 269, 302, 302, 316, 316, 336, 336, 358, 358, 371, 371, 373, 373, 388, 388, 436, 436, 458, 458, 514, 514, 528, 528, 534, 534, 555, 555, 573, 573, 613, 613, 645, 645, 676, 676, 679, 679, 723, 723, 795, 795]}, "(ζ, ζ, 0)": {"ζ = 0": [0, 0, 0, 119, 120, 159, 182, 203, 203, 263, 265, 269, 278, 290, 303, 303, 328, 333, 335, 344, 344, 349, 349, 353, 375, 377, 380, 413, 419, 441, 481, 498, 498, 509, 513, 513, 513, 528, 565, 567, 578, 582, 595, 600, 635, 635, 641, 664, 676, 705, 720, 734, 794, 806], "ζ = 1/4*": [80, 100, 128, 151, 156, 158, 196, 211, 211, 232, 237, 245, 262, 273, 311, 313, 316, 321, 337, 341, 343, 350, 360, 364, 367, 382, 395, 408, 422, 441, 453, 492, 503, 515, 517, 519, 528, 532, 561, 566, 566, 580, 585, 605, 622, 636, 645, 675, 681, 704, 719, 747, 792, 803], "ζ = 1/2": [106, 106, 128, 128, 140, 140, 196, 196, 216, 216, 259, 259, 276, 276, 298, 298, 313, 313, 317, 317, 365, 365, 374, 374, 377, 377, 382, 382, 438, 438, 483, 483, 503, 503, 521, 521, 524, 524, 559, 559, 568, 568, 583, 583, 605, 605, 643, 643, 714, 714, 737, 737, 799, 799]}, "(0, 0, ζ)": {"ζ = 0": [0, 0, 0, 119, 119, 159, 182, 203, 203, 263, 263, 269, 278, 290, 303, 303, 328, 328, 337, 344, 344, 349, 349, 353, 375, 375, 377, 380, 419, 441, 498, 498, 509, 509, 513, 513, 528, 534, 567, 578, 578, 595, 600, 600, 635, 635, 636, 641, 664, 676, 720, 734, 794, 806], "ζ = 1/4*": [40, 40, 77, 107, 107, 169, 180, 210, 210, 234, 253, 253, 271, 309, 309, 311, 311, 329, 329, 339, 339, 354, 354, 367, 373, 373, 374, 393, 425, 439, 497, 497, 508, 508, 517, 517, 529, 533, 571, 579, 579, 589, 596, 596, 636, 636, 641, 645, 666, 673, 724, 734, 796, 804], "ζ = 1/2": [74, 74, 80, 80, 144, 144, 197, 197, 222, 222, 239, 239, 276, 276, 314, 314, 332, 332, 333, 333, 343, 343, 358, 358, 371, 371, 394, 394, 433, 433, 497, 497, 507, 507, 520, 520, 531, 531, 579, 579, 581, 581, 592, 592, 637, 637, 647, 647, 669, 669, 732, 732, 800, 800]}}, "density_of_states": {"bin_width_cm-1": 50, "percent_of_modes": [0, 1, 6, 5, 9, 5, 13, 10, 6, 4, 11, 10, 6, 5, 5, 3, 1]}, "mean_frequency_cm-1": 425, "mean_frequency_by_element_cm-1": {"Cr": 319, "Re": 203, "O": 498}, "debye_temperature_of_the_mean_frequency_K": 816, "widest_gap_cm-1": 43, "branch_groups": [{"branches": 30, "range_cm-1": [0, 441], "kinetic_energy_percent": {"O": 46, "Cr": 36, "Re": 19}}, {"branches": 22, "range_cm-1": [453, 747], "kinetic_energy_percent": {"O": 93}}, {"branches": 2, "range_cm-1": [790, 806], "kinetic_energy_percent": {"O": 98}}], "zero_point_energy_meV_per_atom": 79.1, "vibrational_free_energy_meV_per_atom": {"50 K": 79, "100 K": 78, "200 K": 73, "298 K": 61, "600 K": -8, "1000 K": -154}, "vibrational_entropy_J_per_K_mol_atoms": {"50 K": 0.4, "100 K": 2.4, "200 K": 8.4, "298 K": 14.5, "600 K": 28.7, "1000 K": 40.7}, "isochoric_heat_capacity_J_per_K_mol_atoms": {"50 K": 1.2, "100 K": 5.0, "200 K": 12.8, "298 K": 17.5, "600 K": 22.6, "1000 K": 24.0}, "isochoric_specific_heat_at_298_K_J_per_g_K": 0.408, "mean_on_site_force_constant_N_per_m": {"Cr": 354, "Re": 641, "O": 260}, "rms_displacement_along_one_axis_at_298_K_Å": {"Cr": 0.052, "Re": 0.046, "O": 0.065}, "rms_displacement_along_one_axis_at_0_K_Å": {"Cr": 0.035, "Re": 0.024, "O": 0.05}, "rms_displacement_by_axis_at_298_K_Å": {"Cr": {"c": 0.048, "perpendicular to c": 0.053}, "Re": {"c": 0.043, "perpendicular to c": 0.047}, "O": {"c": 0.06, "perpendicular to c": 0.068}}}, "structure": {"cell": {"a": 4.526, "c": 9.027}, "sites": [["Cr", "4e", 0, 0, 0.3339], ["Re", "2a", 0, 0, 0], ["O", "4f", 0.2964, 0.2964, 0], ["O", "8j", 0.3071, 0.3071, 0.3365]], "relaxed_in": "r²SCAN+U (U = 1 eV on Cr)", "starting_structure": "a measured one from the Crystallography Open Database"}, "ground_state": {"method": "r²SCAN+U", "program": "dft", "energy_above_hull_meV_per_atom": 11, "magnetic_order": "ferromagnetic"}, "notes_on_the_results": {"notes": ["The optical frequencies at Γ are without the shift of the longitudinal modes, which takes none above the highest.", "The zone's boundary is listed only where a wave doubles the cell. The softest mode there has 55% of its kinetic energy on Re, 25% on Cr and 21% on O, and moves the atoms mostly perpendicular to c. Re moves furthest.", "The forces are those of its calculated ferromagnetic order at 0 K.", "The remaining notes are on the crystal's structure and ground state.", "The gap depends on the magnetic order: on the k-points of the final runs in r²SCAN+U, an order with opposed spins at +6.5 meV per Cr or Re atom has a gap about 0.4 eV wider than the given order's.", "The crystal has moments on Re, which has no U, and in our tests on such compounds the gap in r²SCAN+U was typically a third of HSE06's."]}, "run_times": {"this_property": ["r²SCAN+U single point, 42 runs (spin-polarised): from 20 s (18 atoms, 512 k-points) to 4.4 min (36 atoms, 256 k-points) on 16 vCPUs, summing to 2.2 h.", "PBEsol+U single point, 12 runs (18 atoms, spin-polarised): from 8 s (75 k-points) to 24 s (256 k-points) on 4 vCPUs (AMD EPYC), summing to 2.3 min.", "PBEsol+U search for the lowest filling of the orbitals, 2 runs (18 atoms, 18 k-points, spin-polarised, light settings): 6 to 34 s each on 4 vCPUs (AMD EPYC).", "PBEsol+U relaxation (18 atoms, 100 k-points, spin-polarised, 5 steps): 12 s on 16 vCPUs (AMD EPYC).", "PBEsol+U single point with band energies (18 atoms, 192 k-points, bands at 74 k-points, spin-polarised): 14 s on 16 vCPUs (AMD EPYC).", "PBEsol+U single point with band energies, 3 runs (18 atoms, 192 k-points, spin-polarised): from 18 s (bands at 5 k-points) to 23 s (bands at 11 k-points) on 4 vCPUs (AMD EPYC), summing to 62 s.", "PBEsol+U DFPT permittivity and Born charges with their ground state (18 atoms, 192 k-points, further k-points of its own for the field's response, spin-polarised): 75 s on 16 vCPUs (AMD EPYC).", "phonopy, phonon spectrum and thermal properties from given force constants (18 atoms): 3 s on 4 vCPUs (AMD EPYC).", "phonopy, phonon density of states from given force constants (18 atoms): 2 s on 4 vCPUs (AMD EPYC).", "phonopy, phonon dispersion from given force constants (18 atoms): 2 s on 4 vCPUs (AMD EPYC).", "Together these used 36 vCPU-hours."]}}